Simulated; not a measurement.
{"formula": "K4Tm3ScSe8", "space_group": "R-3m", "property": "effective masses", "method": {"name": "r²SCAN+rVV10 without spin–orbit coupling or phonons, as the bare bands' conductivity masses, averaged over each edge's carriers at 300 K", "program": "Our DFT code and BoltzTraP2 26.3.1", "known_error": "We have no test with 4f electrons in the core, and in our tests against HSE06 with spin–orbit coupling, r²SCAN's mean masses were 8% off for the electrons of 12 semiconductors and 13% off for the holes of nine, which were mostly too light."}, "notes": ["A carrier's mass is the harmonic mean over directions.", "The distance to the next band is the least at one k-point, among the states within 0.1 eV of the edge.", "Real 4f levels, which are left out, can lie within the gap, and then take the place of a band edge.", "Spin–orbit coupling splits a degenerate valence top, and can make the holes' density-of-states mass lighter.", "The calculated cell is nearly 4 copies of a smaller one. That folds the bands, so the next band can be the same one, brought from another wavevector.", "The remaining notes are on the crystal's structure and ground state.", "Tm is calculated as trivalent, with its 4f electrons held in the core, so their moment and levels are left out. Its PAW file is pslibrary's, regenerated with an added f projector that was set by agreement with VASP.", "Tm's empty 4f level may really lie below the conduction band, and narrow the gap.", "The gap in r²SCAN+rVV10 is usually too narrow, unless a real 4f level lies inside it."], "values": {"electron_mass_mₑ": 0.74, "electron_masses_by_direction_mₑ": {"in the ab plane": 0.65, "along c": 1.0}, "electron_density_of_states_mass_mₑ": 1.1, "effective_density_of_conduction_states_at_300_K_per_cm3": 3.1e+19, "distance_to_the_next_conduction_band_eV": 0.01, "hole_mass_mₑ": 0.65, "hole_masses_by_direction_mₑ": {"in the ab plane": 0.47, "along c": 3.2}, "hole_density_of_states_mass_mₑ": 1.3, "effective_density_of_valence_states_at_300_K_per_cm3": 3.8e+19, "distance_to_the_next_valence_band_eV": 0.0}, "structure": {"cell": {"a": 8.159, "c": 22.611}, "sites": [["K", "3a", 0, 0, 0], ["K", "9e", 0.5, 0, 0], ["Tm", "9d", 0.5, 0, 0.5], ["Sc", "3b", 0, 0, 0.5], ["Se", "6c", 0, 0, 0.2353], ["Se", "18h", 0.1631, 0.8369, 0.5673]], "relaxed_in": "r²SCAN+rVV10", "starting_structure": "a calculated one from the Alexandria database"}, "ground_state": {"method": "r²SCAN+rVV10", "program": "our DFT code", "energy_above_hull_meV_per_atom": 4, "magnetic_order_without_4f_moments": "none"}, "notes_on_the_results": {"notes": ["Two bands meet at the valence top, to within 5 meV."]}, "run_times": {"this_property": ["Our DFT code, r²SCAN+rVV10 single point with band energies, 6 runs (16 atoms, 25 k-points): from 7 s (bands at 19 k-points) to 52 s (bands at 320 k-points) on 16 vCPUs (Intel Xeon), summing to 3.4 min.", "BoltzTraP2, band interpolation and Boltzmann transport (16 atoms, 6 bands, 456 irreducible k-points): 10 s on 4 vCPUs (AMD EPYC).", "Together these used 56 vCPU-minutes."]}}